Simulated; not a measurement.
{"formula": "YNiGe", "space_group": "Pnma", "property": "surface energy and work function", "of": {"face": "(0 0 1)", "termination": "Y, with NiGe at 1.51 Å beneath it as cut"}, "method": {"name": "r²SCAN on a slab", "program": "dft", "known_error": "In our r²SCAN tests, work functions were 0.2 eV too low on average and up to 0.7 (37 faces of 16 crystals), and five elements' mean surface energies within 21% of measurement; compounds' are untested."}, "notes": ["The slab has no spin, so any moment that Ni would take up at the face is left out.", "The surface stress is rough: in our test on one face of a metal, it went from 0.8 to 1.9 N/m with the mesh and the thickness.", "The cut isn't flat, but goes round some atoms.", "The cut breaks 20.6 Y–Ge (3.04 to 3.06 Å), 20.6 Y–Ni (2.96 to 3.18 Å), 20.6 Y–Y (3.52 to 3.67 Å) and 6.9 Ni–Ge (2.52 Å) bonds per nm², for the two new faces together.", "The slab is bare and stoichiometric. A learned potential (PET-OMat) chose its cut and starting positions, from which r²SCAN relaxed it. A reconstruction may have been missed, and no other thickness was tried."], "values": {"surface_energy_J_per_m2": 1.87, "work_function_eV": 2.04, "tensile_surface_stress_averaged_over_directions_N_per_m": 0.2, "outer_atoms_move_out_from_slab_middle_A": {"Y": -0.3}}, "structure": {"cell": {"a": 6.933, "b": 4.208, "c": 7.252}, "sites": [["Y", "4c", 0.0076, 0.25, 0.2074], ["Ni", "4c", 0.3089, 0.25, 0.9191], ["Ge", "4c", 0.1978, 0.25, 0.5888]], "relaxed_in": "r²SCAN", "starting_structure": "a calculated one from the Materials Project", "slab": {"atoms": 24, "thickness_A": 14.5, "surface_cell": {"a": 4.21, "b": 6.93, "gamma": 90.0}}}, "ground_state": {"method": "r²SCAN", "program": "dft", "energy_above_hull_meV_per_atom": 0, "magnetic_order": "none"}, "notes_on_the_results": {"notes": ["Another cut of this face gives 1.76 J/m², as the mean of its two sides."]}, "run_times": {"this_property": ["The learned potential PET-OMat, first guess at the structure, which DFT may not use (12 atoms): 9 s on 4 vCPUs (Intel Xeon).", "The learned potential PET-OMat, screening and relaxations of candidate slabs, 3 runs (at most 112 atoms): from 41 s (1 face) to 3.7 min (14 faces) on 16 vCPUs (AMD EPYC), summing to 5.3 min.", "r²SCAN relaxation in a fixed cell (36 atoms, 36 k-points, cell with vacuum, 5 steps): 4 s on one H100 GPU.", "r²SCAN single point (36 atoms, 78 k-points, cell with vacuum): 4 s on one H100 GPU.", "r²SCAN single point (12 atoms, 1,014 k-points): 52 s on 4 vCPUs (AMD EPYC).", "r²SCAN relaxation in a fixed cell, 4 runs (cell with vacuum): from 32 s (24 atoms, 45 k-points, 5 steps) to 2.0 min (48 atoms, 27 k-points, 7 steps) on 16 vCPUs (AMD EPYC), summing to 4.5 min.", "r²SCAN single point, 7 runs: from 19 s (12 atoms, 936 k-points) to 1.9 min (48 atoms, 52 k-points, cell with vacuum) on 16 vCPUs (AMD EPYC), summing to 5.5 min.", "Together these used 4.1 vCPU-hours and 9 s of an H100.", "These runs were for 5 cuts of its faces together."]}}